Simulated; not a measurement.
{"material": "TiSi₂ on AlSb(001)", "family": "semiconductors under one contact", "design": {"semiconductor": "AlSb", "face": "(001)", "contact": "TiSi2"}, "name": "TiSi₂ on AlSb(001)", "semiconductor": "AlSb", "semiconductor_face": "(001)", "contact": "TiSi2", "contact_structure": "C54", "contact_space_group": "Fddd", "spin": "none, so any magnetic order is left out", "terminating_element": null, "segregated_element": null, "method": "Periodic cells of alternating semiconductor and contact, each with two interfaces and its own orientation of the contact, which takes the strain. The learned potential PET-MAD chose each cell's endings and arrangement. Our DFT code then relaxed all but the semiconductor's middle in r²SCAN (PAW, 480 eV). A barrier joins r²SCAN's Fermi level to the bulk's HSE06 band edges through the electrostatic potential in that middle, with spin–orbit coupling in the valence edge. It and the interface energy are means of the cell's two interfaces. The interface energy is against the bulk semiconductor and the strained contact, whose strain energy is the learned potential's, at the chemical potentials given, which are in the middle of any range that is left free, and against the pure element for any added atoms. That with no reservoir has each cell at the potentials that favour it least, of those that the two crystals allow. A relaxation has settled once its forces are under 0.12 eV/Å and the next step promises under 0.03 eV, or once they are under 0.35 eV/Å and two steps have gained under 0.03 eV.", "check_against_measurements": {"summary": "The calculated electron barriers were compared with 84 published values, for cleanly laid metals and a few silicides on 16 semiconductors, and their difference between two semiconductors under one contact was 0.42 eV off (root mean square), or 0.38 eV without two partly finished cases. Diamond, SiC, GaN and ZnO were then set aside, as their barriers had been 0.6 to 1.2 eV off in separate checks of changing the contact, and on the other eleven it was 0.30 eV off, against 0.58 eV for predicting none, with barriers that were 0.16 eV too low on average, and nearly 0.4 eV on ZnS, ZnTe and CdTe. The difference between two contacts on one III–V crystal was worse than predicting none, and so was that between two nitrides or other such compounds on Si or Ge. On Ge, counting a later comparison, six of the seven contacts that were calculated under 0.35 eV measure 0.49 to 0.60. The ordered alloys, InAs, GaSb, AlSb, AlP, BP, BAs, BeTe, CdSe, the polar faces of CdS, compound contacts on any of these but Si and Ge, hole barriers, interface energies and the effect of changing the face are unchecked.", "properties": {"electron barrier": {"bar": "missed, with an error in a change of 0.42 eV, against a bar of 0.40 and 1.50 for predicting no change, once two partly finished cases are counted", "least_change_taken_as_resolved": "0.45 eV"}}, "failed": {"a barrier's change between two contacts on one III–V crystal": "an error in a change of 0.22 eV, against a bar of 0.40 and 0.17 for predicting no change", "a barrier's change between two nitrides or other such compounds on Si or Ge": "an error in a change of 0.36 eV, against a bar of 0.40 and 0.26 for predicting no change"}}, "notes": ["every interface is clean and at 0 K; the search lets the outer 3 to 4 Å of each crystal mix, which for a reactive metal can take up most or all of the contact, as that may be only 11 Å thick", "the search is short and can miss the lowest arrangement, and the barriers have no image lowering or band bending", "the k-mesh is shifted to leave out the zone's centre, so states at a band's very edge aren't sampled; a negative barrier means that the Fermi level lies in the band, and its size is rough", "VASP supplied the band edges' small steps from the k-mesh to the true extrema, and the spin–orbit shift"], "electron_barrier_eV": 0.83, "hole_barrier_eV": 0.74, "hse06_band_gap_eV": 1.57, "interface_energy_J_per_m2": 1.32, "interface_energy_with_no_reservoir_J_per_m2": 1.61, "values_are": "means over the cells", "cells_without_a_result": 0, "barrier_standard_error_eV": 0.09, "barrier_standard_error_is": "from the difference between a cell's two interfaces", "chemical_potentials_against_the_elements_eV": {"Al": -0.27, "Sb": -0.27, "Ti": -0.79, "Si": -0.4}, "cells": [{"contact_face": "(131)", "contact_strains_percent": [5.7, -1.2], "area_angstrom2": 76.4, "formula": "Al35Sb32Si48Ti25", "electron_barrier_eV": 0.83, "hole_barrier_eV": 0.74, "interface_energy_J_per_m2": 1.35, "rough_electron_barriers_at_the_semiconductors_upper_and_lower_faces_from_the_field_in_its_middle_eV": [0.93, 0.73], "k_mesh": [4, 4, 1], "largest_force_eV_per_angstrom": 0.081, "relaxation_settled": true, "thickest_mixed_layer_angstrom": 0.4, "contact_atoms": 73, "contact_atoms_over_3.6_angstrom_from_the_semiconductors": 51, "structure_from_the_learned_potential": {"lattice_angstrom": [[-8.74, 0.0, 0.0], [-4.37, -8.74, 0.0], [-2.756, 1.239, 39.486]], "species": ["Si", "Si", "Si", "Ti", "Ti", "Si", "Si", "Si", "Ti", "Ti", "Si", "Si", "Ti", "Si", "Ti", "Si", "Si", "Si", "Si", "Si", "Si", "Si", "Ti", "Ti", "Al", "Al", "Al", "Al", "Ti", "Sb", "Sb", "Sb", "Sb", "Al", "Al", "Al", "Al", "Sb", "Sb", "Sb", "Sb", "Al", "Al", "Al", "Al", "Sb", "Sb", "Sb", "Sb", "Al", "Al", "Al", "Al", "Sb", "Sb", "Sb", "Sb", "Al", "Al", "Al", "Al", "Sb", "Sb", "Sb", "Sb", "Al", "Al", "Al", "Al", "Sb", "Sb", "Sb", "Sb", "Al", "Al", "Al", "Al", "Sb", "Sb", "Sb", "Sb", "Al", "Al", "Al", "Al", "Sb", "Sb", "Sb", "Sb", "Al", "Al", "Al", "Ti", "Ti", "Si", "Si", "Si", "Si", "Si", "Si", "Si", "Ti", "Ti", "Si", "Si", "Si", "Ti", "Ti", "Si", "Si", "Si", "Si", "Ti", "Ti", "Si", "Si", "Si", "Si", "Ti", "Ti", "Si", "Si", "Si", "Si", "Ti", "Ti", "Si", "Si", "Si", "Si", "Ti", "Ti", "Si", "Si", "Si", "Si", "Ti", "Ti", "Si", "Si"], "cartesian_positions_angstrom": [[-7.574, -5.678, -16.16], [-5.342, -1.339, -16.097], [-4.575, -5.685, -16.11], [-8.231, -1.324, -16.052], [-10.425, -5.686, -16.045], [-2.404, -1.344, -16.023], [-5.317, -8.047, -15.608], [-3.147, -3.67, -15.509], [-8.252, -8.048, -15.507], [-6.088, -3.696, -15.497], [-11.131, -8.065, -15.459], [-8.949, -3.694, -15.424], [-6.073, -6.293, -13.99], [-3.31, -6.274, -13.882], [-3.901, -1.956, -13.8], [-9.683, -1.962, -13.694], [-8.812, -6.367, -13.642], [-6.777, -2.002, -13.664], [-9.775, -8.676, -13.448], [-6.679, -8.665, -13.427], [-4.597, -4.316, -13.322], [-7.638, -4.283, -13.258], [-10.417, -4.326, -13.195], [-12.571, -8.676, -13.206], [-10.638, -6.832, -11.878], [-5.359, -2.288, -11.572], [-6.51, -6.63, -11.525], [-2.566, -2.037, -11.548], [-8.215, -2.49, -11.507], [-10.743, -4.472, -10.248], [-6.778, -0.18, -10.207], [-6.489, -4.387, -10.041], [-2.201, 0.005, -9.877], [-4.237, -4.327, -8.587], [-4.498, -0.027, -8.532], [-8.688, -4.366, -8.495], [-4.385, -8.722, -8.385], [-4.345, -6.484, -6.97], [-8.76, -6.572, -6.984], [-8.744, -2.205, -6.935], [-4.372, -2.193, -6.98], [-6.555, -2.185, -5.408], [-2.185, -2.185, -5.408], [-6.555, -6.555, -5.408], [-10.925, -6.555, -5.408], [-10.925, -8.74, -3.863], [-6.555, -8.74, -3.863], [-6.555, -4.37, -3.863], [-2.185, -4.37, -3.863], [-4.37, -4.37, -2.318], [-8.74, -4.37, -2.318], [0.0, 0.0, -2.318], [-4.37, 0.0, -2.318], [-4.37, -2.185, -0.772], [-8.74, -2.185, -0.772], [-4.37, -6.555, -0.772], [-8.74, -6.555, -0.772], [-10.925, -6.555, 0.772], [-6.555, -6.555, 0.772], [-6.555, -2.185, 0.772], [-2.185, -2.185, 0.772], [-2.185, -4.37, 2.318], [-6.555, -4.37, 2.318], [-10.925, -8.74, 2.318], [-6.555, -8.74, 2.318], [-4.37, 0.0, 3.863], [0.0, 0.0, 3.863], [-4.37, -4.37, 3.863], [-8.74, -4.37, 3.863], [-8.74, -6.555, 5.408], [-4.37, -6.555, 5.408], [-4.37, -2.185, 5.408], [-8.74, -2.185, 5.408], [-2.189, -2.21, 6.96], [-6.554, -2.158, 6.953], [-10.928, -6.524, 6.933], [-6.554, -6.582, 6.944], [-6.534, -4.377, 8.439], [-10.939, -8.679, 8.505], [-10.904, -4.39, 8.533], [-2.187, -0.029, 8.526], [-8.674, -4.372, 10.031], [-4.387, -4.427, 10.035], [-8.763, -8.655, 10.042], [-4.365, -8.725, 10.074], [-4.528, -2.163, 11.497], [-8.558, -2.177, 11.6], [-8.505, -6.519, 11.668], [-4.697, -6.575, 11.685], [-10.977, -5.646, 12.421], [-2.205, -3.07, 12.421], [-6.477, -3.62, 12.92], [-6.636, -6.217, 14.107], [-4.463, -1.908, 14.348], [-9.425, -6.357, 14.399], [-3.79, -6.318, 14.411], [-7.23, -1.882, 14.538], [-1.643, -1.91, 14.564], [-7.31, -8.607, 14.846], [-10.225, -8.608, 14.846], [-8.163, -4.296, 14.862], [-2.266, -4.338, 14.912], [-4.476, -8.655, 14.952], [-5.029, -4.314, 14.976], [-8.062, -6.92, 16.553], [-5.912, -2.538, 16.564], [-8.807, -2.539, 16.564], [-10.988, -6.934, 16.6], [-2.992, -2.584, 16.65], [-5.175, -6.949, 16.664], [-1.594, -0.509, 17.108], [-3.733, -4.913, 17.132], [-6.627, -4.915, 17.119], [-4.438, -0.53, 17.14], [-9.514, -4.916, 17.166], [-7.348, -0.531, 17.201], [-10.296, -3.181, 18.83], [-12.478, -7.565, 18.863], [-6.631, -7.536, 18.887], [-4.447, -3.163, 18.865], [-7.332, -3.199, 18.875], [-9.518, -7.572, 18.888], [-5.916, -1.16, 19.421], [-8.105, -5.526, 19.392], [-11.002, -5.562, 19.41], [-8.817, -1.2, 19.439], [-2.972, -1.169, 19.461], [-5.156, -5.536, 19.452], [-5.909, -3.817, 21.1], [-8.106, -8.2, 21.113], [-10.997, -8.178, 21.149], [-8.818, -3.797, 21.115], [-2.978, -3.835, 21.146], [-5.148, -8.212, 21.166], [-1.555, -1.801, 21.695], [-3.736, -6.166, 21.688], [-6.618, -6.201, 21.674], [-4.438, -1.826, 21.722], [-7.328, -1.816, 21.74], [-9.526, -6.171, 21.706]]}, "structure_relaxed_in_r2scan": {"lattice_angstrom": [[-8.74, 0.0, 0.0], [-4.37, -8.74, 0.0], [-2.716, 1.241, 39.506]], "species": ["Si", "Si", "Si", "Ti", "Ti", "Si", "Si", "Si", "Ti", "Ti", "Si", "Si", "Ti", "Si", "Ti", "Si", "Si", "Si", "Si", "Si", "Si", "Si", "Ti", "Ti", "Al", "Al", "Al", "Al", "Ti", "Sb", "Sb", "Sb", "Sb", "Al", "Al", "Al", "Al", "Sb", "Sb", "Sb", "Sb", "Al", "Al", "Al", "Al", "Sb", "Sb", "Sb", "Sb", "Al", "Al", "Al", "Al", "Sb", "Sb", "Sb", "Sb", "Al", "Al", "Al", "Al", "Sb", "Sb", "Sb", "Sb", "Al", "Al", "Al", "Al", "Sb", "Sb", "Sb", "Sb", "Al", "Al", "Al", "Al", "Sb", "Sb", "Sb", "Sb", "Al", "Al", "Al", "Al", "Sb", "Sb", "Sb", "Sb", "Al", "Al", "Al", "Ti", "Ti", "Si", "Si", "Si", "Si", "Si", "Si", "Si", "Ti", "Ti", "Si", "Si", "Si", "Ti", "Ti", "Si", "Si", "Si", "Si", "Ti", "Ti", "Si", "Si", "Si", "Si", "Ti", "Ti", "Si", "Si", "Si", "Si", "Ti", "Ti", "Si", "Si", "Si", "Si", "Ti", "Ti", "Si", "Si", "Si", "Si", "Ti", "Ti", "Si", "Si"], "cartesian_positions_angstrom": [[-7.611, -5.659, -16.168], [-5.36, -1.324, -16.1], [-4.597, -5.669, -16.13], [-8.261, -1.305, -16.062], [-10.456, -5.668, -16.078], [-2.415, -1.332, -16.046], [-5.362, -8.031, -15.63], [-3.175, -3.663, -15.538], [-8.249, -8.035, -15.51], [-6.092, -3.681, -15.507], [-11.15, -8.041, -15.479], [-8.956, -3.68, -15.422], [-6.085, -6.288, -13.998], [-3.32, -6.268, -13.889], [-3.901, -1.952, -13.797], [-9.656, -1.957, -13.691], [-8.83, -6.311, -13.724], [-6.769, -1.99, -13.701], [-9.752, -8.655, -13.435], [-6.642, -8.647, -13.41], [-4.582, -4.338, -13.305], [-7.592, -4.294, -13.235], [-10.423, -4.323, -13.226], [-12.545, -8.673, -13.233], [-10.646, -6.797, -11.913], [-5.382, -2.301, -11.582], [-6.404, -6.584, -11.508], [-2.473, -2.094, -11.572], [-8.158, -2.473, -11.502], [-10.766, -4.503, -10.202], [-6.788, -0.172, -10.223], [-6.52, -4.395, -9.966], [-2.162, -0.018, -9.902], [-4.247, -4.349, -8.568], [-4.489, -0.034, -8.581], [-8.707, -4.355, -8.467], [-4.38, -8.749, -8.373], [-4.346, -6.503, -6.952], [-8.762, -6.588, -6.986], [-8.746, -2.207, -6.899], [-4.37, -2.187, -6.984], [-6.555, -2.185, -5.408], [-2.185, -2.185, -5.408], [-6.555, -6.555, -5.408], [-10.925, -6.555, -5.408], [-10.925, -8.74, -3.863], [-6.555, -8.74, -3.863], [-6.555, -4.37, -3.863], [-2.185, -4.37, -3.863], [-4.37, -4.37, -2.318], [-8.74, -4.37, -2.318], [0.0, 0.0, -2.318], [-4.37, 0.0, -2.318], [-4.37, -2.185, -0.772], [-8.74, -2.185, -0.772], [-4.37, -6.555, -0.772], [-8.74, -6.555, -0.772], [-10.925, -6.555, 0.772], [-6.555, -6.555, 0.772], [-6.555, -2.185, 0.772], [-2.185, -2.185, 0.772], [-2.185, -4.37, 2.318], [-6.555, -4.37, 2.318], [-10.925, -8.74, 2.318], [-6.555, -8.74, 2.318], [-4.37, 0.0, 3.863], [0.0, 0.0, 3.863], [-4.37, -4.37, 3.863], [-8.74, -4.37, 3.863], [-8.74, -6.555, 5.408], [-4.37, -6.555, 5.408], [-4.37, -2.185, 5.408], [-8.74, -2.185, 5.408], [-2.188, -2.2, 6.969], [-6.552, -2.153, 6.948], [-10.926, -6.534, 6.94], [-6.554, -6.583, 6.951], [-6.538, -4.367, 8.419], [-10.941, -8.691, 8.505], [-10.906, -4.39, 8.52], [-2.19, -0.024, 8.537], [-8.674, -4.39, 10.027], [-4.393, -4.443, 10.019], [-8.772, -8.644, 10.062], [-4.36, -8.71, 10.091], [-4.546, -2.188, 11.488], [-8.576, -2.181, 11.609], [-8.473, -6.513, 11.674], [-4.695, -6.566, 11.699], [-10.961, -5.643, 12.464], [-2.212, -3.083, 12.449], [-6.477, -3.63, 12.938], [-6.645, -6.202, 14.131], [-4.452, -1.903, 14.347], [-9.439, -6.38, 14.411], [-3.816, -6.315, 14.432], [-7.249, -1.859, 14.488], [-1.737, -1.882, 14.584], [-7.335, -8.583, 14.81], [-10.274, -8.615, 14.847], [-8.184, -4.321, 14.868], [-2.254, -4.365, 14.944], [-4.45, -8.668, 14.993], [-5.017, -4.309, 14.944], [-8.067, -6.927, 16.56], [-5.924, -2.538, 16.554], [-8.822, -2.537, 16.529], [-10.998, -6.933, 16.603], [-2.965, -2.588, 16.669], [-5.183, -6.963, 16.659], [-1.593, -0.525, 17.123], [-3.745, -4.913, 17.128], [-6.619, -4.909, 17.1], [-4.439, -0.536, 17.136], [-9.506, -4.916, 17.181], [-7.328, -0.544, 17.222], [-10.288, -3.179, 18.838], [-12.476, -7.554, 18.86], [-6.62, -7.545, 18.884], [-4.432, -3.171, 18.868], [-7.331, -3.206, 18.873], [-9.516, -7.582, 18.895], [-5.908, -1.162, 19.428], [-8.104, -5.529, 19.395], [-10.985, -5.553, 19.415], [-8.798, -1.184, 19.45], [-2.974, -1.168, 19.468], [-5.17, -5.524, 19.44], [-5.899, -3.815, 21.103], [-8.1, -8.196, 21.12], [-10.992, -8.17, 21.148], [-8.815, -3.79, 21.12], [-2.964, -3.828, 21.154], [-5.142, -8.192, 21.159], [-1.532, -1.781, 21.701], [-3.706, -6.156, 21.7], [-6.611, -6.192, 21.691], [-4.426, -1.816, 21.726], [-7.312, -1.805, 21.747], [-9.502, -6.161, 21.729]]}}, {"contact_face": "(113)", "contact_strains_percent": [4.9, 1.8], "area_angstrom2": 76.4, "formula": "Al37Sb37Si42Ti26", "electron_barrier_eV": 0.92, "hole_barrier_eV": 0.65, "interface_energy_J_per_m2": 1.37, "rough_electron_barriers_at_the_semiconductors_upper_and_lower_faces_from_the_field_in_its_middle_eV": [0.67, 1.17], "k_mesh": [4, 4, 1], "largest_force_eV_per_angstrom": 0.108, "relaxation_settled": true, "thickest_mixed_layer_angstrom": 1.4, "contact_atoms": 68, "contact_atoms_over_3.6_angstrom_from_the_semiconductors": 42, "structure_from_the_learned_potential": {"lattice_angstrom": [[-8.74, 0.0, 0.0], [-4.37, -8.74, 0.0], [5.442, 4.304, 40.854]], "species": ["Si", "Si", "Ti", "Ti", "Ti", "Ti", "Si", "Si", "Si", "Si", "Si", "Si", "Si", "Si", "Ti", "Ti", "Ti", "Ti", "Sb", "Ti", "Sb", "Sb", "Sb", "Al", "Sb", "Al", "Al", "Al", "Sb", "Sb", "Sb", "Sb", "Al", "Al", "Al", "Al", "Sb", "Sb", "Sb", "Sb", "Al", "Al", "Al", "Al", "Sb", "Sb", "Sb", "Sb", "Al", "Al", "Al", "Al", "Sb", "Sb", "Sb", "Sb", "Al", "Al", "Al", "Al", "Sb", "Sb", "Sb", "Sb", "Al", "Al", "Al", "Al", "Sb", "Sb", "Sb", "Sb", "Al", "Al", "Al", "Al", "Sb", "Sb", "Sb", "Sb", "Al", "Al", "Al", "Al", "Sb", "Sb", "Sb", "Sb", "Ti", "Al", "Al", "Al", "Al", "Al", "Si", "Si", "Ti", "Ti", "Ti", "Si", "Ti", "Si", "Si", "Si", "Si", "Si", "Si", "Si", "Ti", "Ti", "Ti", "Ti", "Si", "Si", "Si", "Si", "Si", "Si", "Si", "Si", "Ti", "Ti", "Ti", "Ti", "Si", "Si", "Si", "Si", "Si", "Si", "Si", "Si", "Ti", "Ti", "Ti", "Ti", "Si", "Si", "Si", "Si", "Si", "Si"], "cartesian_positions_angstrom": [[-7.642, -1.704, -17.582], [-5.499, -6.071, -17.516], [-3.317, -0.95, -17.34], [-9.86, -5.288, -17.264], [-5.482, -3.298, -16.729], [-12.097, -7.721, -16.669], [-7.647, -7.017, -16.568], [-9.722, -2.634, -16.57], [-5.593, -0.598, -16.112], [-3.462, -4.928, -16.007], [-1.206, -0.124, -15.784], [-7.596, -4.41, -15.745], [-3.03, -2.471, -15.3], [-9.746, -6.892, -15.288], [-7.721, -1.667, -15.08], [-5.632, -6.211, -14.973], [-7.916, -8.689, -14.662], [-9.918, -4.213, -14.597], [-12.154, -7.812, -13.764], [-6.741, -4.072, -13.309], [-3.841, -4.779, -13.297], [-8.398, -6.371, -13.038], [-4.686, -1.914, -12.93], [-5.902, -8.545, -12.894], [-9.054, -2.393, -12.697], [-10.75, -6.537, -11.68], [-2.551, -2.185, -11.167], [-6.828, -2.185, -11.156], [-6.548, -4.641, -10.225], [-6.518, -8.52, -10.105], [-10.945, -8.611, -9.951], [-10.963, -4.491, -9.903], [-8.664, -4.388, -8.55], [-8.692, -8.688, -8.515], [-4.472, -4.415, -8.507], [-4.427, -8.719, -8.467], [-4.39, -6.554, -6.916], [-8.73, -6.535, -6.942], [-8.73, -2.202, -6.979], [-4.367, -2.18, -6.999], [-6.555, -2.185, -5.408], [-2.185, -2.185, -5.408], [-6.555, -6.555, -5.408], [-10.925, -6.555, -5.408], [-10.925, -8.74, -3.863], [-6.555, -8.74, -3.863], [-6.555, -4.37, -3.863], [-2.185, -4.37, -3.863], [-4.37, -4.37, -2.318], [-8.74, -4.37, -2.318], [0.0, 0.0, -2.318], [-4.37, 0.0, -2.318], [-4.37, -2.185, -0.772], [-8.74, -2.185, -0.772], [-4.37, -6.555, -0.772], [-8.74, -6.555, -0.772], [-10.925, -6.555, 0.772], [-6.555, -6.555, 0.772], [-6.555, -2.185, 0.772], [-2.185, -2.185, 0.772], [-2.185, -4.37, 2.318], [-6.555, -4.37, 2.318], [-10.925, -8.74, 2.318], [-6.555, -8.74, 2.318], [-4.37, 0.0, 3.863], [0.0, 0.0, 3.863], [-4.37, -4.37, 3.863], [-8.74, -4.37, 3.863], [-8.74, -6.555, 5.408], [-4.37, -6.555, 5.408], [-4.37, -2.185, 5.408], [-8.74, -2.185, 5.408], [-2.18, -2.202, 6.934], [-6.562, -2.17, 6.966], [-10.937, -6.613, 6.929], [-6.547, -6.479, 6.927], [-6.478, -8.69, 8.395], [-10.911, -4.434, 8.454], [-10.985, -8.74, 8.574], [-6.533, -4.338, 8.566], [-4.288, -0.024, 9.885], [-8.775, -4.405, 10.034], [-4.294, -4.468, 10.052], [-0.077, -0.045, 10.16], [-4.057, -2.157, 11.438], [-8.54, -6.656, 11.578], [-9.01, -2.315, 11.712], [-4.373, -6.51, 11.87], [-2.022, -0.014, 12.419], [-6.552, -1.512, 12.416], [-10.844, -7.583, 12.981], [-6.526, -5.507, 13.348], [-4.157, -0.742, 13.806], [-10.444, -4.947, 13.843], [-8.767, -0.137, 14.058], [-6.234, -3.194, 14.21], [-1.946, -2.38, 14.271], [-8.575, -6.87, 14.433], [-4.221, -4.887, 14.88], [-8.394, -4.174, 14.96], [-6.447, -0.593, 15.005], [-6.513, -8.448, 15.098], [-10.911, -6.683, 15.629], [-4.268, -2.344, 15.691], [-6.38, -6.016, 15.835], [-8.632, -1.731, 15.881], [-2.15, -3.948, 16.358], [-8.718, -8.404, 16.445], [-4.313, -7.653, 16.611], [-6.512, -3.249, 16.694], [-8.681, -5.686, 17.127], [-2.128, -1.314, 17.18], [-4.313, -4.908, 17.389], [-6.524, -0.546, 17.478], [-8.71, -2.994, 18.012], [-6.5, -7.351, 17.975], [-10.878, -6.656, 18.15], [-4.321, -2.282, 18.188], [-8.735, -0.36, 18.708], [-6.532, -4.76, 18.705], [-2.165, -3.964, 18.926], [-8.703, -8.331, 18.968], [-6.544, -2.032, 19.513], [-4.357, -6.385, 19.468], [-8.727, -5.626, 19.674], [-2.174, -1.259, 19.712], [-10.948, -8.057, 20.241], [-4.385, -3.692, 20.255], [-8.739, -3.022, 20.49], [-6.53, -7.395, 20.465], [-10.924, -5.433, 20.995], [-4.375, -1.081, 21.038], [-8.751, -0.308, 21.248], [-6.585, -4.67, 21.222], [-8.756, -7.113, 21.743], [-2.219, -2.734, 21.761], [-6.586, -1.968, 22.057], [-4.384, -6.328, 22.004], [-8.778, -4.414, 22.58], [-2.192, -0.024, 22.6], [-10.978, -8.047, 22.727], [-4.462, -3.662, 22.737]]}, "structure_relaxed_in_r2scan": {"lattice_angstrom": [[-8.74, 0.0, 0.0], [-4.37, -8.74, 0.0], [5.43, 4.321, 40.917]], "species": ["Si", "Si", "Ti", "Ti", "Ti", "Ti", "Si", "Si", "Si", "Si", "Si", "Si", "Si", "Si", "Ti", "Ti", "Ti", "Ti", "Sb", "Ti", "Sb", "Sb", "Sb", "Al", "Sb", "Al", "Al", "Al", "Sb", "Sb", "Sb", "Sb", "Al", "Al", "Al", "Al", "Sb", "Sb", "Sb", "Sb", "Al", "Al", "Al", "Al", "Sb", "Sb", "Sb", "Sb", "Al", "Al", "Al", "Al", "Sb", "Sb", "Sb", "Sb", "Al", "Al", "Al", "Al", "Sb", "Sb", "Sb", "Sb", "Al", "Al", "Al", "Al", "Sb", "Sb", "Sb", "Sb", "Al", "Al", "Al", "Al", "Sb", "Sb", "Sb", "Sb", "Al", "Al", "Al", "Al", "Sb", "Sb", "Sb", "Sb", "Ti", "Al", "Al", "Al", "Al", "Al", "Si", "Si", "Ti", "Ti", "Ti", "Si", "Ti", "Si", "Si", "Si", "Si", "Si", "Si", "Si", "Ti", "Ti", "Ti", "Ti", "Si", "Si", "Si", "Si", "Si", "Si", "Si", "Si", "Ti", "Ti", "Ti", "Ti", "Si", "Si", "Si", "Si", "Si", "Si", "Si", "Si", "Ti", "Ti", "Ti", "Ti", "Si", "Si", "Si", "Si", "Si", "Si"], "cartesian_positions_angstrom": [[-7.7, -1.693, -17.572], [-5.552, -6.067, -17.54], [-3.328, -0.969, -17.326], [-9.876, -5.35, -17.298], [-5.558, -3.373, -16.752], [-12.103, -7.75, -16.711], [-7.705, -7.027, -16.608], [-9.741, -2.799, -16.679], [-5.619, -0.678, -16.074], [-3.466, -5.092, -16.121], [-1.227, 0.02, -15.885], [-7.662, -4.414, -15.79], [-2.218, -1.948, -14.887], [-9.786, -6.911, -15.284], [-7.837, -1.663, -15.065], [-5.651, -6.211, -14.981], [-7.907, -8.614, -14.68], [-9.865, -4.21, -14.554], [-12.111, -7.758, -13.8], [-6.85, -3.983, -13.426], [-3.887, -4.537, -13.531], [-8.323, -6.315, -13.075], [-4.785, -1.795, -12.946], [-5.844, -8.64, -12.991], [-9.01, -2.423, -12.554], [-10.687, -6.609, -11.701], [-2.647, -2.22, -11.165], [-6.71, -2.216, -11.058], [-6.553, -4.684, -10.193], [-6.531, -8.559, -10.126], [-10.928, -8.615, -9.902], [-10.996, -4.548, -9.949], [-8.683, -4.392, -8.565], [-8.667, -8.695, -8.481], [-4.482, -4.432, -8.495], [-4.443, -8.732, -8.463], [-4.394, -6.567, -6.906], [-8.733, -6.527, -6.932], [-8.738, -2.215, -6.974], [-4.362, -2.197, -6.983], [-6.555, -2.185, -5.408], [-2.185, -2.185, -5.408], [-6.555, -6.555, -5.408], [-10.925, -6.555, -5.408], [-10.925, -8.74, -3.863], [-6.555, -8.74, -3.863], [-6.555, -4.37, -3.863], [-2.185, -4.37, -3.863], [-4.37, -4.37, -2.318], [-8.74, -4.37, -2.318], [0.0, 0.0, -2.318], [-4.37, 0.0, -2.318], [-4.37, -2.185, -0.772], [-8.74, -2.185, -0.772], [-4.37, -6.555, -0.772], [-8.74, -6.555, -0.772], [-10.925, -6.555, 0.772], [-6.555, -6.555, 0.772], [-6.555, -2.185, 0.772], [-2.185, -2.185, 0.772], [-2.185, -4.37, 2.318], [-6.555, -4.37, 2.318], [-10.925, -8.74, 2.318], [-6.555, -8.74, 2.318], [-4.37, 0.0, 3.863], [0.0, 0.0, 3.863], [-4.37, -4.37, 3.863], [-8.74, -4.37, 3.863], [-8.74, -6.555, 5.408], [-4.37, -6.555, 5.408], [-4.37, -2.185, 5.408], [-8.74, -2.185, 5.408], [-2.177, -2.205, 6.943], [-6.558, -2.194, 6.965], [-10.932, -6.582, 6.93], [-6.545, -6.478, 6.931], [-6.511, -8.687, 8.386], [-10.885, -4.422, 8.477], [-10.985, -8.742, 8.514], [-6.514, -4.346, 8.58], [-4.324, -0.031, 9.881], [-8.747, -4.4, 10.077], [-4.27, -4.448, 10.079], [-0.067, -0.059, 10.087], [-4.003, -2.134, 11.447], [-8.549, -6.686, 11.579], [-9.02, -2.247, 11.691], [-4.329, -6.571, 11.818], [-2.028, 0.021, 12.485], [-6.528, -1.565, 12.473], [-10.834, -7.607, 13.025], [-6.411, -5.673, 13.412], [-4.178, -0.739, 13.819], [-10.43, -4.938, 13.871], [-8.778, -0.165, 14.074], [-6.198, -3.277, 14.219], [-1.962, -2.349, 14.32], [-8.584, -6.882, 14.431], [-4.213, -4.916, 14.947], [-8.364, -4.196, 14.985], [-6.46, -0.617, 15.038], [-6.523, -8.429, 15.109], [-10.899, -6.67, 15.663], [-4.271, -2.355, 15.668], [-6.385, -5.973, 15.895], [-8.64, -1.753, 15.902], [-2.166, -3.949, 16.381], [-8.706, -8.405, 16.453], [-4.322, -7.652, 16.614], [-6.509, -3.248, 16.707], [-8.695, -5.685, 17.162], [-2.134, -1.317, 17.201], [-4.307, -4.929, 17.444], [-6.523, -0.546, 17.51], [-8.714, -2.988, 18.042], [-6.509, -7.35, 17.996], [-10.895, -6.661, 18.181], [-4.324, -2.291, 18.204], [-8.728, -0.355, 18.727], [-6.536, -4.751, 18.739], [-2.182, -3.954, 18.97], [-8.726, -8.315, 18.981], [-6.563, -2.048, 19.541], [-4.377, -6.403, 19.521], [-8.76, -5.621, 19.706], [-2.2, -1.266, 19.736], [-10.964, -8.052, 20.292], [-4.404, -3.693, 20.288], [-8.76, -3.008, 20.52], [-6.557, -7.38, 20.502], [-10.957, -5.435, 21.051], [-4.407, -1.081, 21.051], [-8.776, -0.286, 21.294], [-6.598, -4.669, 21.271], [-8.791, -7.122, 21.763], [-2.247, -2.742, 21.797], [-6.639, -1.972, 22.085], [-4.44, -6.342, 22.078], [-8.82, -4.443, 22.569], [-2.234, -0.033, 22.62], [-11.017, -8.042, 22.837], [-4.468, -3.715, 22.796]]}}, {"contact_face": "(100)", "contact_strains_percent": [6.2, 2.6], "area_angstrom2": 38.2, "formula": "Al18Sb16Si24Ti13", "electron_barrier_eV": 0.74, "hole_barrier_eV": 0.83, "interface_energy_J_per_m2": 1.24, "k_mesh": [4, 4, 1], "largest_force_eV_per_angstrom": 0.032, "relaxation_settled": true, "thickest_mixed_layer_angstrom": 0.3, "contact_atoms": 37, "contact_atoms_over_3.6_angstrom_from_the_semiconductors": 24, "structure_from_the_learned_potential": {"lattice_angstrom": [[4.37, 4.37, 0.0], [-4.37, 4.37, 0.0], [0.548, -2.082, 40.165]], "species": ["Si", "Si", "Ti", "Si", "Si", "Ti", "Si", "Si", "Ti", "Al", "Al", "Ti", "Sb", "Sb", "Al", "Al", "Sb", "Sb", "Al", "Al", "Sb", "Sb", "Al", "Al", "Sb", "Sb", "Al", "Al", "Sb", "Sb", "Al", "Al", "Sb", "Sb", "Al", "Al", "Sb", "Sb", "Al", "Al", "Sb", "Sb", "Al", "Al", "Ti", "Si", "Si", "Si", "Si", "Ti", "Ti", "Si", "Si", "Ti", "Si", "Si", "Si", "Ti", "Si", "Ti", "Si", "Si", "Si", "Ti", "Si", "Ti", "Si", "Si", "Si", "Ti", "Si"], "cartesian_positions_angstrom": [[0.342, 4.188, -15.252], [2.978, 4.224, -15.246], [-2.724, 4.2, -15.193], [-1.902, 6.425, -14.08], [0.872, 6.373, -14.025], [-0.54, 2.026, -14.005], [-0.968, 4.321, -13.037], [-0.044, 8.452, -13.019], [1.669, 4.197, -12.897], [1.075, 1.731, -11.913], [-2.044, 2.206, -11.767], [-0.59, 6.406, -11.676], [2.196, 4.22, -10.126], [-2.16, 4.343, -10.075], [-0.004, 0.032, -8.524], [0.057, 4.375, -8.492], [-0.01, 2.192, -6.961], [0.01, 6.577, -6.975], [-2.185, 2.185, -5.408], [2.185, 2.185, -5.408], [-2.185, 4.37, -3.863], [2.185, 4.37, -3.863], [0.0, 0.0, -2.318], [0.0, 4.37, -2.318], [0.0, 2.185, -0.772], [0.0, 6.555, -0.772], [2.185, 6.555, 0.772], [2.185, 2.185, 0.772], [-2.185, 4.37, 2.318], [2.185, 4.37, 2.318], [0.0, 0.0, 3.863], [0.0, 4.37, 3.863], [0.0, 2.185, 5.408], [0.0, 6.555, 5.408], [-2.187, 2.184, 6.937], [2.185, 2.185, 6.954], [-2.233, 4.356, 8.501], [2.236, 4.383, 8.502], [0.0, 4.367, 9.929], [0.001, 8.736, 10.138], [-0.081, 6.437, 11.589], [0.086, 2.299, 11.598], [2.187, 6.514, 13.012], [-2.179, 6.501, 13.406], [0.025, 4.299, 14.299], [-3.063, 4.258, 14.363], [3.055, 4.372, 14.369], [-0.569, 6.426, 15.607], [0.593, 2.185, 15.612], [2.192, 6.498, 15.63], [0.014, 8.676, 16.687], [-1.366, 4.319, 16.688], [1.389, 4.298, 16.691], [-2.171, 6.493, 17.872], [0.859, 6.498, 17.924], [-0.843, 2.116, 17.923], [-3.002, 4.322, 19.074], [0.013, 4.306, 19.081], [3.025, 4.293, 19.075], [2.198, 6.493, 20.256], [0.842, 2.124, 20.246], [-0.822, 6.49, 20.247], [1.365, 4.303, 21.419], [0.014, 8.677, 21.426], [-1.344, 4.31, 21.423], [-2.172, 6.494, 22.596], [0.848, 6.484, 22.599], [-0.83, 2.128, 22.603], [-3.02, 4.286, 23.768], [0.019, 4.304, 23.771], [3.044, 4.328, 23.772]]}, "structure_relaxed_in_r2scan": {"lattice_angstrom": [[4.37, 4.37, 0.0], [-4.37, 4.37, 0.0], [0.56, -2.055, 40.106]], "species": ["Si", "Si", "Ti", "Si", "Si", "Ti", "Si", "Si", "Ti", "Al", "Al", "Ti", "Sb", "Sb", "Al", "Al", "Sb", "Sb", "Al", "Al", "Sb", "Sb", "Al", "Al", "Sb", "Sb", "Al", "Al", "Sb", "Sb", "Al", "Al", "Sb", "Sb", "Al", "Al", "Sb", "Sb", "Al", "Al", "Sb", "Sb", "Al", "Al", "Ti", "Si", "Si", "Si", "Si", "Ti", "Ti", "Si", "Si", "Ti", "Si", "Si", "Si", "Ti", "Si", "Ti", "Si", "Si", "Si", "Ti", "Si", "Ti", "Si", "Si", "Si", "Ti", "Si"], "cartesian_positions_angstrom": [[0.302, 4.163, -15.236], [2.967, 4.2, -15.241], [-2.709, 4.184, -15.102], [-1.889, 6.444, -14.053], [0.834, 6.326, -14.04], [-0.583, 1.994, -14.0], [-0.908, 4.302, -12.997], [-0.047, 8.41, -12.996], [1.689, 4.208, -12.853], [1.078, 1.699, -11.933], [-2.166, 2.266, -11.784], [-0.614, 6.395, -11.628], [2.223, 4.184, -10.095], [-2.151, 4.362, -10.05], [-0.001, 0.019, -8.508], [0.085, 4.393, -8.493], [-0.011, 2.199, -6.953], [0.013, 6.576, -6.951], [-2.185, 2.185, -5.408], [2.185, 2.185, -5.408], [-2.185, 4.37, -3.863], [2.185, 4.37, -3.863], [0.0, 0.0, -2.318], [0.0, 4.37, -2.318], [0.0, 2.185, -0.772], [0.0, 6.555, -0.772], [2.185, 6.555, 0.772], [2.185, 2.185, 0.772], [-2.185, 4.37, 2.318], [2.185, 4.37, 2.318], [0.0, 0.0, 3.863], [0.0, 4.37, 3.863], [0.0, 2.185, 5.408], [0.0, 6.555, 5.408], [-2.185, 2.179, 6.944], [2.185, 2.179, 6.956], [-2.214, 4.353, 8.493], [2.215, 4.373, 8.493], [0.001, 4.355, 9.965], [0.001, 8.726, 10.095], [-0.058, 6.466, 11.579], [0.058, 2.241, 11.582], [2.185, 6.51, 13.038], [-2.183, 6.512, 13.342], [0.006, 4.309, 14.281], [-2.696, 4.321, 14.496], [2.713, 4.322, 14.487], [-0.541, 6.412, 15.616], [0.541, 2.208, 15.613], [2.182, 6.499, 15.644], [0.01, 8.678, 16.625], [-1.358, 4.314, 16.717], [1.366, 4.306, 16.713], [-2.183, 6.496, 17.827], [0.813, 6.514, 17.923], [-0.806, 2.103, 17.92], [-2.947, 4.331, 19.061], [0.004, 4.307, 19.068], [2.954, 4.285, 19.062], [2.191, 6.494, 20.227], [0.782, 2.122, 20.223], [-0.772, 6.493, 20.222], [1.41, 4.305, 21.396], [0.004, 8.678, 21.4], [-1.399, 4.308, 21.397], [-2.177, 6.494, 22.57], [0.752, 6.49, 22.581], [-0.75, 2.128, 22.575], [-2.97, 4.276, 23.732], [-0.007, 4.306, 23.743], [2.971, 4.344, 23.72]]}}], "notes_on_the_results": {"notes": ["the search could add or remove atoms at the chemical potentials given, as if from a reservoir, and the interface energy includes what that gained; had the two crystals been their only source, with pure elements left over, the same cells would give 1.61 J/m², or less if those elements reacted in turn"]}, "run_times": ["structure search with the learned potential PET-MAD, 3 runs (71 to 142 atoms): 366 to 623 s each on 16 vCPUs (AMD EPYC, Intel Xeon).", "r²SCAN relaxation in our DFT code, 3 runs (71 to 142 atoms): 47 to 332 s each on 16 vCPUs (AMD EPYC, Intel Xeon).", "r²SCAN single point in our DFT code (140 atoms): 516 s on 16 vCPUs (AMD EPYC).", "r²SCAN single point in our DFT code, 2 runs (71 to 142 atoms): 53 to 163 s each on 16 vCPUs (AMD EPYC, Intel Xeon)."]}